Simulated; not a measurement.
{"formula": "CsKAgSb", "space_group": "P2_1/m", "property": "spin–orbit splittings at the band edges", "method": {"name": "r²SCAN with spin–orbit coupling", "program": "dft", "known_error": "In our tests on 11 semiconductors with no atom heavier than tellurium, r²SCAN's split-off energies were typically 5% under the measured ones (in Carrier and Wei, arXiv:cond-mat/0403409), while its gaps are usually too narrow, and its spin splittings have had only one test against measurement (Sakano et al., arXiv:1205.3005)."}, "notes": ["The bands, and so the gap, were made self-consistent with spin–orbit coupling, with no atom moved.", "The crystal has an inversion, which with time reversal keeps every level twofold, so no band's spins are split.", "Coordinates of k are in the reciprocal axes of the conventional cell.", "The remaining notes are on the crystal's structure and ground state.", "The gap in r²SCAN+rVV10 is typically 20 to 30% too narrow, by our tests."], "structure": {"cell": {"a": 6.382, "b": 6.328, "c": 7.607, "beta": 106.64}, "sites": [["Cs", "2e", 0.4355, 0.25, 0.8273], ["K", "2e", 0.7953, 0.25, 0.5104], ["Ag", "2a", 0, 0, 0], ["Sb", "2e", 0.2151, 0.25, 0.279]], "relaxed_in": "r²SCAN+rVV10", "starting_structure": "a calculated one from the Open Quantum Materials Database"}, "values": {"r²SCAN_gap_without_the_coupling_eV": 1.26, "r²SCAN_gap_with_the_coupling_eV": 1.23, "valence_top_at": "zone-boundary point k = (0, 0, 0.5)", "conduction_bottom_at": "Γ", "valence_spin_splitting_meV": 0, "valence_spin_splitting_coefficient_α_eV_Å": 0, "conduction_spin_splitting_meV": 0, "conduction_spin_splitting_coefficient_α_eV_Å": 0}, "ground_state": {"method": "r²SCAN+rVV10", "program": "dft", "energy_above_hull_meV_per_atom": 0, "magnetic_order": "none"}, "notes_on_the_results": {"notes": ["Without the coupling, neither edge is a threefold level that lies clear of the other bands, so no split-off energy is given."]}, "run_times": {"this_property": ["r²SCAN single point, 2 runs (8 atoms): 8 s (30 k-points) and 20 s (126 k-points) on 4 vCPUs.", "r²SCAN single point with band energies (8 atoms, 30 k-points, bands at 100 k-points): 11 s on 16 vCPUs (Intel Xeon).", "r²SCAN single point with band energies (8 atoms, 30 k-points, bands at 20 k-points): 11 s on 4 vCPUs (Intel Xeon).", "r²SCAN+SOC single point with band energies (8 atoms, 30 k-points, with a search for the band edges over many further k-points): 20 s on 16 vCPUs (Intel Xeon).", "Together these used 11 vCPU-minutes."]}}